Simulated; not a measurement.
{"property": "adsorption energy beyond DFT", "adsorbate": "CH4", "adsorbate_name": "methane", "adsorbate_formula": "CH4", "surface": "bare Ru(0001)", "series": ["Adsorption of the hydrides of C, N, O and F on bare Ru(0001), changing the element", "Adsorption of the fluoromethanes on bare Ru(0001), changing the number of F", "Adsorption of CHx on bare Ru(0001), changing the number of H", "Adsorption of compounds of C on bare Ru(0001), changing the ligands", "Adsorption of the compounds MH4 on bare Ru(0001), changing the central atom M", "Adsorption of CH4 on the close-packed faces of bare metals, changing the metal", "Adsorption of CH4 on the metals, nitrides and oxides that meet in selective deposition, changing the surface", "Adsorption of CH4 on Ru(0001), changing how the surface is ended"], "definition": "The energy of the slab with one adsorbate, less those of the relaxed clean slab and the free adsorbate, so that a negative one means binding. It has no zero-point, thermal or spin–orbit term.", "slab": "The slab was cut from the bulk crystal, with 4 atomic layers. The lowest 2 are held at the bulk's places. Its cell has 64 Ru, and one adsorbate on one side, which is 0.99 per nm².", "structures": "A value beyond DFT is from single points on r²SCAN+rVV10's lattice and structures, and not at its own minimum. The structure with the adsorbate is the lowest found in which it stays whole, from poses that learned potentials proposed. Its H is near enough to the surface's Ru for a long or partial bond.", "methods": {"RPA": "Exact exchange and the RPA's correlation on PBEsol's orbitals, with PAW, cutoffs of 570 eV for the orbitals and 200 eV for the response, and the DFT code's own corrections for that cutoff and for the mesh. It takes the whole slab, without spin, in a cell 24 Å high, with a shifted 2×2 mesh, and the free adsorbate in a box. The slab has Fermi–Dirac smearing of 0.1 eV.", "the functionals": "Plane-wave PAW DFT, with a dipole correction and Gaussian smearing of 0.2 eV, extrapolated to none. r²SCAN+rVV10 relaxed the slabs at a cutoff of 570 eV with a shifted 2×2 mesh, and their energies are single points with a shifted 3×3 mesh. rev-vdW-DF2 and vdW-DF2 each relaxed the lowest structure and its references again, with no search of its own (so a looser form may be lower in it) and with the slab scaled to its own lattice, at 510 eV (570 for vdW-DF2). The free adsorbate is in a box, at Γ with 0.01 eV of smearing. The DFT code's cutoffs are the middle of a smooth edge, and its single points have its search for lower electronic states. The slab's runs have no spin."}, "known_errors": {"beyond DFT": "Against 16 measured energies of NH₃ and small organic molecules on Cu, Ag, Au and Pt, RPA erred by 0.12 eV (18%) on average, and missed our marks for changes between like cases; r²SCAN+rVV10 erred by 0.22 eV (31%) in the same cases. In tests of convergence alone, a finer mesh or a higher response cutoff moved the RPA by 0.01 eV (1%) on average.", "the functionals": "Against 16 measured energies of NH₃ and small organic molecules on Cu, Ag, Au and Pt, r²SCAN+rVV10 failed our check. It missed them by 0.22 eV on average (31% of their mean), always binding too strongly, and changes between like cases by 0.22 eV (42%). The other methods' errors in the energies were 11% in rev-vdW-DF2, 34% in vdW-DF2 and 55% in RPBE (4 cases). Against the RPA on its own structures, on Cu, Ru, Mo and TiN, r²SCAN+rVV10 bound molecules more strongly by 0.42 eV on average (44%, in 38 cases), and atoms and radicals by 0.45 eV (12%, in 17). rev-vdW-DF2 did so by 21% and 13%. In 70 random cases, two searches that were at least as thorough as this one differed by over 0.05 eV in five (by up to 1.2 eV, or about 50%), and in a sixth only one of them found a minimum with the molecule whole. So a lower structure is missed in a few per cent or more. In 25 cases, 1.3 to 2 times the area moved the energy by 0.02 eV on average (1%), and 0.19 at most. On ten metallic faces two more held layers moved CO's and O's energies by 0.06 eV on average (2%), and by 0.13 at most."}, "adsorption_energy_eV": {"RPA": -0.02, "r²SCAN+rVV10": -0.19, "rev-vdW-DF2": -0.12, "vdW-DF2": -0.13}, "agreement": "All the methods agree on the sign.", "structure": {"about": "In Å, from the slab's nearest atom, with z along the outward normal.", "cell_ang": [[10.788, 0.0, 0.0], [-5.394, 9.343, 0.0], [0.0, 0.0, 23.0]], "adsorbate": ["C -0.11 -0.22 3.10", "H 0.59 -0.98 3.45", "H -1.04 -0.69 2.79", "H 0.35 0.32 2.26", "H -0.31 0.52 3.88"], "nearest_atoms_of_the_slab": ["Ru 0.00 0.00 0.00", "Ru 1.35 2.35 -0.03", "Ru -1.35 -2.35 -0.03", "Ru 2.71 0.00 -0.03", "Ru -2.71 0.00 -0.03", "Ru -1.35 2.35 -0.03", "Ru 1.35 -2.35 -0.03", "Ru -4.04 -2.33 -0.02", "Ru 1.35 0.78 -2.07", "Ru -1.35 0.78 -2.07"]}, "run_times": ["the RPA on PBEsol's orbitals, in the DFT code (69 atoms): 178 s on one H200.", "the RPA on PBEsol's orbitals, in the DFT code (64 atoms): 193 s on one H100.", "the RPA on PBEsol's orbitals, for the free adsorbate, in the DFT code (5 atoms): 16 s on one H200."]}